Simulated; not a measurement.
{"formula": "Ti3CuC", "space_group": "Cmcm", "property": "electric field gradients and quadrupole couplings", "method": {"name": "r²SCAN", "program": "dft", "known_error": "In our tests on 74 crystals, 83 quadrupole couplings of various elements lay typically 10% from the measured ones, and within 25% four times in five, though small ones can be far off."}, "notes": ["The gradients are for atoms at rest. Vzz is the tensor's principal value of largest size. A coupling is the size of eQVzz/h, for the isotope's tabulated quadrupole moment Q (Stone, IAEA, INDC(NDS)-0833, 2021). A site's number counts its element's sites in the structure's order."], "caution": "Some of these results are doubtful; see the notes after them.", "values": {"sites": {"Ti1": {"Vzz_1e21_V_per_m2": -6.8, "asymmetry": 0.42, "isotope": "49Ti", "quadrupole_coupling_size_MHz": 40.6, "highest_NQR_line_MHz": 8.54}, "Ti2": {"Vzz_1e21_V_per_m2": 3.69, "asymmetry": 0.03, "isotope": "49Ti", "quadrupole_coupling_size_MHz": 22.1, "highest_NQR_line_MHz": 4.73}, "Cu": {"Vzz_1e21_V_per_m2": -3.33, "asymmetry": 0.95, "Vzz_axis": "along c", "isotope": "63Cu", "quadrupole_coupling_size_MHz": 17.7, "highest_NQR_line_MHz": 10.1}, "C": {"Vzz_1e21_V_per_m2": 0.3, "asymmetry": 0.64}}}, "structure": {"cell": {"a": 3.086, "b": 10.588, "c": 8.284}, "sites": [["Ti", "4c", 0, 0.053, 0.25], ["Ti", "8f", 0, 0.3721, 0.0541], ["Cu", "4c", 0, 0.7495, 0.25], ["C", "4a", 0, 0, 0]], "relaxed_in": "r²SCAN", "starting_structure": "a calculated one from the Alexandria database"}, "ground_state": {"method": "r²SCAN", "program": "dft", "energy_above_hull_meV_per_atom": 16, "magnetic_order": "none"}, "notes_on_the_results": {"notes": ["By Löwdin's projections, Cu's d orbitals hold 9.61 electrons, and dxy + dx²−y² − (dxz + dyz)/2 − dz² is +0.01, with z along the axis of Vzz. These counts move charge from anions to cations, so they compare only between sites with like neighbours, and to about 0.03 electron. A positive imbalance makes Vzz more positive, but uneven p orbitals, which aren't counted, often outweigh it.", "At Ti1, Ti2 and C, a coarser mesh of k-points may change the gradient by up to a quarter, or by 0.04 × 10²¹ V/m² where it is small.", "Where the asymmetry is near 1, Vzz's sign and axis say little."]}, "run_times": {"this_property": ["r²SCAN single point with electric field gradients, 2 runs (10 atoms): 21 s (1,500 k-points) and 31 s (3,024 k-points) on 16 vCPUs (AMD EPYC).", "r²SCAN single point (10 atoms, 648 k-points): 38 s on 4 vCPUs (AMD EPYC).", "Together these used 16 vCPU-minutes."]}}